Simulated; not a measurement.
{"formula": "Ba2AgGa4Si3", "space_group": "P-4m2", "property": "Bader charges", "method": {"name": "r²SCAN, with Bader's analysis of the density", "program": "our DFT code", "known_error": "In our tests on over 100 crystals, our DFT code's and VASP's mean charges of an element differed by 0.01 e in the median, and by about 0.3 e at most, in perchlorates, where our DFT code's match a calculation with all the electrons."}, "notes": ["Sites are numbered by element in the order of the structure's list, and are given only where an element's atoms differ by 0.05 e or more.", "A Bader charge is not an oxidation state: in a salt it's usually smaller, and in an alloy it also counts how the atoms share the space.", "Our own script averages the atoms' charges, and gives any maximum of the density on a bond between two like atoms of a non-metal or metalloid to those atoms.", "Electrons between the atoms, as in an electride, count as an atom's unless the density has a maximum there."], "structure": {"cell": {"a": 4.613, "c": 10.298}, "sites": [["Ba", "2g", 0, 0.5, 0.2512], ["Ag", "1a", 0, 0, 0], ["Ga", "1c", 0.5, 0.5, 0.5], ["Ga", "1d", 0, 0, 0.5], ["Ga", "2g", 0, 0.5, 0.8715], ["Si", "1b", 0.5, 0.5, 0], ["Si", "2g", 0, 0.5, 0.6208]], "relaxed_in": "r²SCAN", "starting_structure": "a calculated one from the Alexandria database"}, "values": {"mean_charges_e": {"Ba": 1.23, "Ag": -0.53, "Ga": -0.03, "Si": -0.6}, "charges_of_unlike_sites_e": {"Ga1": -0.02, "Ga2": 0.01, "Ga3": -0.06, "Si1": -0.49, "Si2": -0.66}, "mean_basin_volumes_Å3": {"Ba": 25.4, "Ag": 22.6, "Ga": 19.1, "Si": 23.2}}, "ground_state": {"method": "r²SCAN", "program": "our DFT code", "energy_above_hull_meV_per_atom": 102, "magnetic_order": "none"}, "run_times": {"this_property": ["Our DFT code, r²SCAN single point with Bader charges (10 atoms, 384 k-points): 76 s on 4 vCPUs (Intel Xeon)."]}}